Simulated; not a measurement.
{"material": "amorphous SiO₂/largely crystalline HfO₂ with an oxide layer of Ba, at 10.9×10¹⁴ cations/cm²", "family": "thinner and thicker dipole layers between amorphous silica and largely crystalline hafnia", "design": {"dopant": "Ba", "codopant": null, "share": 50, "cations": 12}, "added_cations_1e14_per_cm2": {"Ba": 10.88}, "method": "Learned potentials made this structure. NEP89 quenched the two films, and PET-MAD relaxed them, and then, with every mass set to 25 u, melted the middle of the stack at 5000 K, held it at 3200 K for 4.5 ps, cooled it to 1400 K in 9 ps and then to 100 K, and relaxed it. r²SCAN at 500 eV (PAW, Γ point, dipole correction) then relaxed it for up to 12 steps, towards 0.12 eV/Å. Atoms tagged 0 stayed where the potentials put them, and those tagged 2 moved as one body. The undoped stacks' and crystalline oxides' values were calculated beforehand in the DFT code, with the same PAW files. A threshold shift is the vacuum step of a blank, which is the same stack with a layer of HfO₂, less this stack's. The blank's layer has as many cations as this one. What HSE06 adds to the blank is taken from a blank with eight. No cell was tested for whether bonds still join the silica to the hafnia.", "check_against_measurements": "At this dose the method failed its check. With La, Al and Y, mean shifts from the blank were 0.37 V off, where predicting no shift gives 0.29, though the three came out in the measured order. From the stack with no layer, which wasn't the check's zero, they were 0.20 V off. The measured values were interpolated or scaled from other doses, and the other elements and quantities are unchecked at this one. No measured shift was compared for Ba.", "limits": "There is no silicon channel, gate metal or fixed charge, and the layer was put at the interface by hand. The potentials have no explicit long-range electrostatics. PET-MAD's energies favour large dipoles more than r²SCAN's do, so it probably exaggerates differences between layers. The slab's free faces can set its gap. The melt's height is fixed by an assumed volume for each oxide, which the added thickness mostly repeats.", "note": "This is one small glass. Its step scatters from glass to glass by 0.6 to 1.2 V, depending on the layer, so only the mean of many is a prediction. A state's shares are as the DFT code divides it among the atoms, and another division would give other shares.", "zero_of_the_shifts": "The blank only adds HfO₂ to HfO₂, which should shift nothing, yet its vacuum step lies 0.41 ± 0.05 V from that of the stack with no layer, for an unknown cause. So the zero of these shifts is unsure by about that much, and those from the blank were mostly more negative than the measured ones.", "threshold_shift_of_all_cells_V": {"mean": -1.905, "standard_error": 0.092, "cells": 128, "mean_from_the_stack_with_no_layer": -1.495}, "r2SCAN": {"vacuum_step_hafnia_less_silica_eV": 0.177, "slab_gap_eV": 3.734, "highest_filled_state_shares": {"O": 0.94, "Si": 0.0, "Hf": 0.04, "Ba": 0.02}, "lowest_empty_state_shares": {"O": 0.6, "Si": 0.39, "Hf": 0.0, "Ba": 0.01}, "threshold_shift_V": -1.189, "largest_force_left_eV_per_angstrom": 0.094, "dopants": {"Ba": {"effective_coordination_number": 5.83, "oxygen_bond_angstrom": 2.733, "share_of_its_oxygens_on_Si": 0.45, "share_of_its_oxygens_on_Hf": 0.57}}, "Si_O_Si_bridges": 41, "oxygens_on_one_Si": 14, "O_O_bonds": 0}, "structure_from_the_learned_potentials": {"cell_angstrom": [10.5, 10.5, 31.0], "elements": "O O Si O O O O O O Si Si O Si Si Si O O O Si O O O Si O O O Si Si O O Si O O O Si O Si O O Si O O O O O Si O Si O Si Si O O Si Si Si O O O O O Si O O O O Si Si O O O O Hf O O Hf Hf O O Hf O O O Hf O O O O O O O O O Hf O O O Hf Hf O O Hf O Hf O O Hf O Hf O Hf O O O Hf O Hf Hf O O O O O Hf Hf O Hf Hf Hf Hf O O O O O O Hf O O O O Hf O O Ba O O Ba O Ba O O Ba O O Ba Ba Ba O Ba O O Ba Ba O Ba Ba O", "tags": "011110111000001011111011111000010110111000100010011000110110111011010101211221211111222112112222112221111222212121111222221121121111112211222222111111111111111111111111", "positions_angstrom": [[4.499, 5.243, 7.966], [1.894, 2.926, 9.783], [7.66, 1.781, 16.068], [5.528, 8.508, 14.308], [3.936, 7.648, 11.537], [5.368, 9.921, 7.796], [8.955, 4.769, 10.891], [6.173, 8.767, 11.122], [10.338, 6.834, 9.993], [0.792, 3.009, 8.617], [7.914, 2.068, 6.343], [8.447, 5.785, 8.476], [2.76, 0.124, 5.602], [0.438, 2.083, 5.832], [8.884, 6.136, 9.979], [2.792, 8.955, 5.189], [1.658, 5.423, 11.011], [8.58, 9.544, 11.969], [0.828, 6.803, 11.314], [6.035, 6.483, 12.641], [7.978, 7.123, 10.846], [0.823, 3.657, 5.448], [3.059, 8.904, 11.045], [5.973, 1.191, 9.793], [7.628, 6.85, 14.761], [7.932, 2.334, 11.004], [1.062, 2.632, 13.059], [3.788, 9.513, 7.99], [1.086, 4.467, 7.898], [6.609, 2.054, 5.338], [2.963, 7.455, 6.02], [1.554, 8.277, 10.99], [4.731, 3.863, 5.712], [5.572, 2.588, 12.051], [5.07, 4.964, 9.467], [4.02, 1.155, 5.184], [2.454, 4.031, 10.887], [3.162, 10.134, 12.087], [5.593, 6.387, 9.997], [8.201, 5.135, 7.019], [9.337, 1.757, 5.589], [6.716, 5.608, 6.45], [10.287, 2.831, 12.003], [8.079, 3.522, 7.047], [2.84, 0.066, 7.221], [6.01, 0.874, 8.212], [6.235, 3.834, 9.632], [5.057, 2.26, 5.87], [9.622, 5.495, 6.249], [9.26, 3.19, 10.818], [6.322, 2.553, 10.671], [3.342, 8.028, 7.497], [1.396, 0.926, 5.142], [5.08, 5.308, 6.437], [2.489, 10.49, 13.594], [5.513, 7.273, 11.347], [7.493, 1.018, 7.533], [1.197, 1.01, 13.224], [6.136, 1.167, 15.961], [1.676, 6.366, 6.036], [3.921, 4.418, 10.439], [6.086, 6.994, 14.246], [9.88, 2.761, 9.378], [4.261, 6.503, 5.639], [3.387, 9.535, 9.577], [8.271, 9.316, 9.37], [0.707, 5.04, 6.386], [7.805, 8.771, 10.784], [0.707, 1.94, 7.414], [2.394, 3.244, 12.301], [5.08, 1.998, 7.483], [5.081, 5.974, 15.012], [9.025, 4.659, 24.319], [5.549, 10.152, 22.26], [6.52, 8.241, 18.061], [3.773, 2.073, 25.424], [7.273, 2.074, 25.426], [10.029, 7.073, 20.634], [5.522, 6.022, 25.799], [2.099, 8.685, 18.446], [1.896, 9.899, 22.249], [7.383, 4.454, 19.762], [10.371, 1.851, 18.647], [8.987, 3.225, 19.061], [0.269, 8.796, 24.043], [9.026, 3.217, 25.848], [3.773, 8.795, 24.04], [2.203, 4.514, 22.188], [0.488, 7.602, 17.692], [3.777, 6.074, 23.841], [7.17, 7.267, 20.9], [4.76, 4.195, 17.316], [7.267, 8.794, 24.041], [9.018, 9.908, 24.326], [7.271, 6.075, 23.841], [9.018, 0.774, 25.799], [4.828, 6.425, 19.674], [0.408, 5.584, 21.611], [5.521, 9.912, 24.329], [7.277, 3.545, 24.033], [2.022, 3.215, 25.842], [0.287, 8.678, 21.611], [5.853, 2.249, 21.483], [4.095, 3.104, 21.725], [9.04, 4.883, 22.22], [0.273, 6.076, 23.839], [5.526, 4.662, 24.318], [5.522, 0.777, 25.805], [0.27, 7.318, 25.429], [9.138, 9.92, 22.117], [3.771, 7.32, 25.429], [9.383, 4.793, 17.674], [9.017, 8.463, 25.853], [5.307, 4.916, 22.161], [0.446, 5.747, 18.451], [4.305, 8.039, 21.539], [7.215, 5.437, 21.453], [0.271, 2.072, 25.423], [2.021, 6.02, 25.795], [3.775, 3.544, 24.031], [2.021, 0.773, 25.796], [0.269, 0.825, 23.84], [1.717, 7.208, 22.059], [7.27, 0.747, 21.632], [7.268, 7.319, 25.43], [3.338, 7.286, 17.488], [3.597, 5.372, 18.4], [2.021, 9.907, 24.324], [5.818, 8.303, 19.883], [3.516, 6.283, 21.448], [0.8, 9.476, 19.886], [8.529, 1.95, 20.658], [3.23, 1.478, 20.988], [6.818, 10.209, 19.987], [3.779, 0.825, 23.842], [2.021, 8.462, 25.852], [3.727, 10.053, 21.451], [2.096, 6.151, 19.812], [7.268, 0.825, 23.843], [0.273, 3.545, 24.029], [5.518, 8.466, 25.858], [2.025, 4.659, 24.318], [9.022, 6.022, 25.797], [5.524, 3.219, 25.844], [6.947, 5.807, 17.348], [2.185, 10.095, 17.203], [1.841, 9.167, 14.217], [8.952, 9.996, 18.455], [1.839, 4.846, 17.384], [10.361, 10.255, 9.818], [7.651, 3.07, 15.065], [0.778, 3.426, 14.392], [1.215, 1.996, 16.638], [3.602, 0.804, 14.406], [0.054, 4.331, 20.034], [0.587, 1.726, 21.316], [4.982, 3.347, 14.655], [4.778, 9.558, 16.527], [3.831, 4.012, 20.021], [9.023, 4.857, 13.905], [7.778, 2.292, 17.653], [3.919, 9.501, 19.487], [9.671, 9.057, 14.223], [5.415, 2.162, 18.765], [8.799, 0.63, 15.813], [2.532, 6.786, 15.104], [5.974, 0.198, 13.082], [0.23, 6.783, 12.782]]}, "structure_after_r2SCAN": {"cell_angstrom": [10.5, 10.5, 31.0], "elements": "O O Si O O O O O O Si Si O Si Si Si O O O Si O O O Si O O O Si Si O O Si O O O Si O Si O O Si O O O O O Si O Si O Si Si O O Si Si Si O O O O O Si O O O O Si Si O O O O Hf O O Hf Hf O O Hf O O O Hf O O O O O O O O O Hf O O O Hf Hf O O Hf O Hf O O Hf O Hf O Hf O O O Hf O Hf Hf O O O O O Hf Hf O Hf Hf Hf Hf O O O O O O Hf O O O O Hf O O Ba O O Ba O Ba O O Ba O O Ba Ba Ba O Ba O O Ba Ba O Ba Ba O", "tags": "011110111000001011111011111000010110111000100010011000110110111011010101211221211111222112112222112221111222212121111222221121121111112211222222111111111111111111111111", "positions_angstrom": [[4.499, 5.243, 7.966], [1.909, 2.886, 9.771], [7.225, 1.819, 15.789], [5.446, 8.602, 14.146], [3.997, 7.688, 11.509], [5.368, 9.921, 7.796], [8.796, 4.811, 10.922], [6.211, 8.858, 11.011], [10.355, 6.718, 10.012], [0.792, 3.009, 8.617], [7.914, 2.068, 6.343], [8.447, 5.785, 8.476], [2.76, 0.124, 5.602], [0.438, 2.083, 5.832], [8.859, 6.148, 9.983], [2.792, 8.955, 5.189], [1.701, 5.386, 11.035], [8.546, 9.511, 12.154], [0.822, 6.736, 11.329], [6.132, 6.577, 12.54], [7.985, 7.232, 10.74], [0.823, 3.657, 5.448], [3.044, 8.878, 11.008], [5.962, 1.185, 9.78], [7.542, 6.989, 14.774], [7.925, 2.318, 10.969], [1.004, 2.601, 13.031], [3.788, 9.513, 7.99], [1.086, 4.467, 7.898], [6.609, 2.054, 5.338], [2.963, 7.455, 6.02], [1.567, 8.192, 11.001], [4.731, 3.863, 5.712], [5.519, 2.59, 11.97], [5.076, 4.974, 9.465], [4.02, 1.155, 5.184], [2.467, 3.988, 10.876], [3.044, 10.176, 11.957], [5.602, 6.411, 9.947], [8.201, 5.135, 7.019], [9.337, 1.757, 5.589], [6.716, 5.608, 6.45], [10.246, 2.902, 11.996], [8.079, 3.522, 7.047], [2.84, 0.066, 7.221], [6.01, 0.874, 8.212], [6.237, 3.839, 9.592], [5.057, 2.26, 5.87], [9.622, 5.495, 6.249], [9.199, 3.269, 10.83], [6.317, 2.554, 10.626], [3.342, 8.028, 7.497], [1.396, 0.926, 5.142], [5.08, 5.308, 6.437], [2.376, 10.512, 13.45], [5.582, 7.36, 11.26], [7.493, 1.018, 7.533], [1.039, 0.957, 13.005], [5.66, 1.341, 15.774], [1.676, 6.366, 6.036], [3.932, 4.405, 10.438], [6.053, 7.107, 14.123], [9.882, 2.88, 9.399], [4.261, 6.503, 5.639], [3.375, 9.514, 9.553], [8.484, 9.566, 9.543], [0.707, 5.04, 6.386], [7.875, 8.875, 10.822], [0.707, 1.94, 7.414], [2.366, 3.209, 12.299], [5.08, 1.998, 7.483], [5.006, 6.068, 14.809], [8.336, 4.719, 23.914], [4.902, 10.199, 21.82], [5.899, 8.407, 17.792], [3.085, 2.132, 25.019], [6.585, 2.133, 25.021], [9.455, 7.151, 20.112], [4.834, 6.081, 25.394], [1.521, 8.872, 18.034], [1.222, 9.994, 21.844], [6.764, 4.548, 19.393], [9.869, 2.026, 18.379], [8.476, 3.394, 18.73], [-0.419, 8.855, 23.638], [8.337, 3.276, 25.443], [3.084, 8.854, 23.635], [1.518, 4.604, 21.774], [-0.153, 7.849, 17.25], [3.088, 6.133, 23.436], [6.552, 7.402, 20.572], [4.012, 4.329, 16.899], [6.579, 8.853, 23.636], [8.329, 9.967, 23.921], [6.582, 6.134, 23.436], [8.33, 0.833, 25.393], [4.259, 6.552, 19.329], [-0.27, 5.69, 21.259], [4.832, 9.971, 23.924], [6.589, 3.604, 23.627], [1.334, 3.274, 25.437], [-0.359, 8.79, 21.182], [5.129, 2.339, 21.106], [3.376, 3.251, 21.288], [8.354, 4.992, 21.81], [-0.415, 6.135, 23.434], [4.837, 4.721, 23.912], [4.833, 0.836, 25.4], [-0.419, 7.378, 25.024], [8.483, 10.005, 21.692], [3.083, 7.379, 25.024], [8.812, 4.993, 17.301], [8.328, 8.522, 25.448], [4.614, 5.02, 21.751], [-0.197, 6.042, 18.145], [3.554, 8.201, 21.117], [6.522, 5.561, 21.077], [-0.417, 2.131, 25.018], [1.332, 6.079, 25.39], [3.087, 3.603, 23.626], [1.333, 0.832, 25.391], [-0.42, 0.884, 23.434], [1.011, 7.3, 21.71], [6.601, 0.892, 21.25], [6.579, 7.378, 25.025], [2.783, 7.489, 17.094], [2.979, 5.582, 18.04], [1.332, 9.966, 23.919], [5.197, 8.497, 19.595], [2.85, 6.437, 21.091], [0.2, 9.59, 19.487], [7.866, 2.099, 20.274], [2.48, 1.634, 20.58], [6.19, 10.405, 19.587], [3.09, 0.884, 23.436], [1.332, 8.522, 25.446], [3.051, 10.242, 21.058], [1.521, 6.387, 19.416], [6.58, 0.884, 23.437], [-0.415, 3.604, 23.624], [4.83, 8.525, 25.453], [1.336, 4.718, 23.912], [8.333, 6.081, 25.392], [4.835, 3.278, 25.439], [6.347, 6.031, 17.172], [1.535, 10.296, 16.821], [1.844, 9.147, 14.084], [8.39, 10.219, 18.161], [1.188, 5.151, 17.035], [10.454, 10.526, 10.47], [7.361, 3.003, 14.688], [0.781, 3.304, 14.422], [1.254, 2.366, 16.852], [3.391, 0.933, 14.245], [-0.503, 4.491, 19.651], [-0.098, 1.852, 21.036], [4.666, 3.407, 14.332], [4.25, 9.693, 16.185], [3.151, 4.126, 19.57], [9.04, 4.86, 14.433], [7.375, 2.419, 17.318], [3.298, 9.701, 19.099], [9.622, 8.993, 14.554], [5.015, 2.415, 18.406], [8.198, 0.531, 15.543], [2.445, 6.693, 14.656], [6.178, 0.274, 13.093], [0.267, 6.694, 12.817]]}, "run_times": ["melt and quench of 2 cells with the learned potential PET-MAD, 64 runs (168 atoms): 2,013 to 5,289 s each on 4 vCPUs (AMD EPYC, Intel Xeon).", "r²SCAN relaxation, 127 runs (168 atoms): 137 to 1,746 s each on 16 vCPUs (AMD EPYC, Intel Xeon).", "HSE06 single point, 4 runs (168 atoms): 495 to 1,125 s each on 16 vCPUs (AMD EPYC, Intel Xeon).", "r²SCAN relaxation (168 atoms): 643 s on 16 vCPUs (AMD EPYC)."]}